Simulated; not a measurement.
{"formula": "SrTiO3", "space_group": "Imma", "property": "point defect", "of": {"defect": "interstitial Ti"}, "method": {"name": "r²SCAN supercell at one k-point, searched from several starting structures in PBEsol, relaxed in VASP, given its energies by single points in our DFT code, corrected for its size, and set against HSE06's band edges", "program": "VASP 6.6.1 for the supercells' structures, with our DFT code for their energies, our DFT code for the band edges and the permittivity, and pydefect 0.10.1 for the correction", "known_error": "This sort of defect wasn't checked systematically, but donors' levels deeper than 0.1 eV were 0.4 eV from measured ones on average, and anion vacancies' 0.6 eV; formation energies were 0.5 eV off for Schottky and Frenkel pairs, nearly all in halides, and a like calculation of neutral oxygen vacancies was 0.8 eV off. All those tests but the oxygen vacancies' had VASP's energies for the supercells, and not our DFT code's. The cells weren't relaxed again in our DFT code, which would usually change the energies only slightly. A capture's relaxation and emission peak are more sensitive to that."}, "notes": ["Charges from +4 to +2 were calculated, in a supercell of 60 atoms whose images lie 9.6 Å apart. There, at one mean-value k-point, away from Γ, VASP relaxed eight defect structures with PBEsol, and then, with r²SCAN, the best at each charge that the defect held. A relaxation stops, often at its first step in the second functional, once it is predicted to gain under 4 meV more in the first or 8 meV in the second, and that gain is counted. One that runs out of steps may have up to 50 meV left. The size correction (after Kumagai and Oba) uses a static permittivity taken as over 200. In our DFT code's perturbation theory with r²SCAN a polar vibration is imaginary, at 91i cm⁻¹, so the crystal has no static permittivity of its own, and that vibration is taken as real and very soft.", "Where Ti has a partly filled d or f shell, its levels are less sure, since r²SCAN misplaces such a shell.", "Each charge's spin was chosen at a k-point that splits degenerate levels, and in PBEsol unless another came close there, so a higher one may be the true one. Only its likeliest places were calculated, so a lower one may have been missed. Only the nearest neighbours are listed, so longer bonds may be left out. In such a compound of Ti, HSE06's gap may be too wide as well as too narrow, and the levels' depths err with it. The edges' error also passes into the formation energies of charged states, and of those with a shallow or localised carrier.", "The remaining notes are on the crystal's structure and ground state.", "The gap in r²SCAN is typically 20 to 30% too narrow, by our tests."], "caution": "Some of these results are doubtful; see the notes after them.", "values": {"host_band_gap_eV": 3.38, "stable_charges": [4, 3, 2], "further_charges_may_be_stable": true, "transition_levels": [{"charges": "+4/+3", "above_valence_band_eV": 2.72, "below_conduction_band_eV": 0.66, "kind": "electron localised at the defect"}, {"charges": "+3/+2", "above_valence_band_eV": null, "below_conduction_band_eV": null}], "formation_energy_with_fermi_level_at_valence_band_top_eV": {"+4": -8.76, "+3": -6.04, "+2": null}, "formation_energy_with_fermi_level_in_mid_gap_eV": -2.0, "growth_for_these_energies": {"favours_the_defect": "most", "chemical_potentials_from_elements_at_0_K_eV": {"Ti": -0.28}, "in_equilibrium_with": ["solid Sr₄Ti₃O₁₀ from the Materials Project", "solid Ti₂O from the Materials Project"]}, "opposite_growth": {"chemical_potentials_from_elements_at_0_K_eV": {"Ti": -8.86}, "in_equilibrium_with": ["O₂ gas at 1000 K and 1 bar", "solid Sr₄Ti₃O₁₀ from the Materials Project"], "adds_to_formation_energy_eV": 8.58}, "unpaired_electrons": {"+4": 0, "+3": 1}, "capture_of_a_carrier": {"charge_before": 3, "captures": "hole", "zero_phonon_line_eV": 2.72, "relaxation_energy_eV": 0.68, "mean_phonon_energy_meV": 61, "huang_rhys_factor": 11.3, "classical_barrier_to_nonradiative_capture_eV": 1.52, "emission_peak_if_radiative_eV": 2.04, "emission_width_at_300_K_eV": 0.53}}, "structure": {"cell": {"a": 5.522, "b": 7.805, "c": 5.53}, "sites": [["Sr", "4e", 0, 0.25, 0.5003], ["Ti", "4a", 0, 0, 0], ["O", "4e", 0, 0.25, 0.0228], ["O", "8g", 0.25, 0.5115, 0.25]], "relaxed_in": "r²SCAN", "starting_structure": "a calculated one from the Open Quantum Materials Database"}, "ground_state": {"method": "r²SCAN", "program": "our DFT code", "energy_above_hull_meV_per_atom": 0, "magnetic_order": "none"}, "notes_on_the_results": {"notes": ["By its imaginary polar vibration the perfect crystal would distort at 0 K, and these numbers are for the undistorted form.", "Aligned by the mean electrostatic potential, HSE06's valence-band top lies 0.70 eV below r²SCAN's, and its conduction-band bottom 0.40 eV above r²SCAN's, whose gap is 2.28 eV with the supercell's settings. Unless it is said below, a deep level stays put while those edges move, so its depth changes by that edge's shift.", "The formation energies and levels are from single points in our DFT code with r²SCAN, at the same k-point, on the structures that VASP relaxed: the perfect cell's and the defect's at charges of +4, +3 and +2, and also as the trapped electron distorts it. The elements' energies are our DFT code's too, as the chemical potentials are. The structures, the spins, the orbitals that decide which states count, the band masses and the relaxation that follows a capture are VASP's. So are r²SCAN's own gap and band edges above, and the energy by which the perfect crystal traps a carrier, which therefore compares only roughly with the energies here.", "At the level (+4/+3) the electron is localised on a single Ti (one with 5 O neighbours). Its energy is taken from the orbital that it fills, in the distorted cell with that orbital empty, since r²SCAN would spread it out, and moves with the conduction-band bottom from r²SCAN to HSE06. The level (+3/+2) isn't given: a further electron may well be held like the one before it, but this method can't show how deeply. It isn't known whether the defect can turn negative.", "At a charge of +4, it has 5 O at 1.81 to 2.02 Å, and one O atom has moved 0.8 Å towards it. At a charge of +3 the defect has the localised electron. 73% of its orbital is on one Ti, with 7% on one Sr nearby. The Ti's 5 bonds to O, of 1.81 to 2.02 Å, change by between −0.02 and +0.24 Å.", "At a charge of +2 it or the atoms near it can rearrange, but the best such structure that was found misses being stable by 0.75 eV where it comes nearest: it has 4 O at 1.92 Å.", "From its element at 0 K, whatever else that would form, it costs 0.27 eV less.", "At a charge of +3 the defect can capture a hole from the valence-band top, which frees 2.72 eV. The atoms then move, by 2.5 amu^½ Å in mass-weighted distance, and give 0.68 eV to phonons, so the emission peaks at 2.04 eV. Of that relaxation, 0.15 eV is the correction for the cell's size, mostly for the ions' polarisation beyond it. The motion and its forces are only those within the cell. By the forces that set off that motion, the phonons' mean energy is 61 meV, and so the Huang–Rhys factor is 11. That makes the band 0.48 eV wide at half its height in the cold, and 0.53 eV at 300 K. The two states' parabolas cross 1.5 eV up, which is the classical barrier to capture without light. Any error in HSE06's gap passes into these energies. Stiff modes rule the phonons' mean energy, so the Huang–Rhys factor is a lower bound. This isn't the light of a transition within Ti's own d or f shells, which wasn't calculated. The hole is taken from its band's edge, though by this method it first traps itself in this crystal, by perhaps 0.17 eV, which would lower the zero-phonon line by as much. In our tests in GaN, this method's emission peaks were 0.15 to 0.9 eV too low.", "These further numbers aren't settled. By r²SCAN's own states, at +4, +3 and +2, without the trapped one, (+3/+2) lies 0.37 eV inside the conduction band.", "Whether a charge more negative than +2 is stable isn't known, since that turns on an energy that this method can't give.", "These numbers aren't settled, and are only for information. With the Fermi level at the valence-band top, the formation energy came out at −2.67 eV or less at a charge of +2, 0.71 eV or less at +1 and 4.10 eV or less at 0. A bound isn't a run's energy, but that of the next charge with a weakly bound carrier added.", "O₂ is taken as no richer than at 1000 K and 1 bar, and all else is at 0 K. With the Fermi level less than 2.19 eV above the valence-band top its energy is below zero, so it would form until it had pushed the Fermi level back.", "The remaining notes are on the crystal's structure and ground state.", "The crystal's relaxation began in space group Pnma with 20 atoms in the primitive cell, and ended within 0.03 Å of the higher symmetry of space group Imma."]}, "run_times": {"this_property": ["Our DFT code, r²SCAN single point, 2 runs (10 atoms): 5 s (4×4×4 k-mesh) and 11 s (300 k-points) on 4 vCPUs (Intel Xeon).", "Our DFT code, HSE06 single point with band energies (10 atoms, 4×4×4 k-mesh, bands at 4 k-points): 26 s on 16 vCPUs (Intel Xeon).", "Our DFT code, r²SCAN single point with band energies (10 atoms, 6×6×6 k-mesh, bands at 4 k-points): 8 s on 4 vCPUs (Intel Xeon).", "Our DFT code, r²SCAN DFPT Γ-point phonons, permittivity and Born charges with their ground state (10 atoms, 5×5×5 k-mesh, further k-points of its own for the field's response): 18 s on 16 vCPUs (AMD EPYC).", "pydefect, finite-size charge corrections, 18 runs: 2 to 4 s each on 4 vCPUs (AMD EPYC), summing to 45 s.", "Our DFT code, r²SCAN single point, 5 runs (1 k-point): from 26 s (61 atoms, charged cell) to 91 s (61 atoms, spin-polarised, charged cell) on 4 vCPUs (Intel Xeon), summing to 4.7 min.", "Our DFT code, r²SCAN single point with band energies (10 atoms, 6×6×6 k-mesh, bands at 16 k-points): 16 s on 4 vCPUs (Intel Xeon).", "Its runs, timed or not, include those on the perfect crystal, and any on an element, but not those behind its hull of competing phases."]}}